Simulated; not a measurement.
{"formula": "MnUCl6", "space_group": "P-31c", "property": "refractive index and optical absorption", "method": {"name": "r²SCAN+U+rVV10 by independent particles, moved to HSE06's gap, without excitons, local fields, phonons or spin–orbit coupling", "program": "dft", "known_error": "In our test on PbTe, whose gap spin–orbit coupling nearly closes, this method falsely made it a solar cell of 28% efficiency."}, "notes": ["Spin–orbit coupling, which is left out, splits a partly filled f shell, and may change the gap and this spectrum markedly.", "The onsets share the error of HSE06's gap. We have no test on such magnets, and in our tests on four magnetic dioxides of actinides HSE06 missed the measured gap by 0.3 eV on average.", "The remaining notes are on the crystal's structure and ground state.", "A partly filled 5f shell has several states in r²SCAN, and a calculation can end in one that is up to 0.1 eV per atom above the lowest, with another gap and another ranking of the magnetic orders. In our tests against measurement, r²SCAN bound uranium's fluorides and chlorides too strongly, by 0.06 to 0.24 eV per atom, and most at its highest valences.", "The ground state's moments on uranium are the spins alone, without the orbital moments that spin–orbit coupling brings. The real moments on uranium, and their order, may be quite different, or they may vanish.", "r²SCAN puts the filled 5f levels of uranium too high and the empty ones too low, so the real gap may be much wider than r²SCAN's, as it was by 1.5 to 2 eV in our tests of three dioxides.", "The ground state's two gaps alone don't show whether spin–orbit coupling has inverted the bands.", "With spin–orbit coupling a gap in r²SCAN+U+rVV10 is usually too narrow, unless the bands are inverted, so it needn't be nearer the real one than the gap without.", "r²SCAN+U+rVV10 can choose the wrong magnetic order, or give one to a crystal that really has none."], "caution": "Some of these results are doubtful; see the notes after them.", "values": {"refractive_index_at_long_wavelengths": 1.78, "electronic_permittivity": 3.18, "refractive_index_at_589_nm": 1.82, "refractive_index_at_589_nm_by_polarisation": {"across c": 1.83, "along c": 1.77}, "birefringence_at_long_wavelengths": 0.052, "birefringence_at_589_nm": 0.06, "abbe_number": 32, "onset_of_direct_absorption_at_1_per_μm_eV": 3.08, "onset_above_band_gap_eV": 0.04, "onset_of_direct_absorption_at_10_per_μm_eV": 4.57, "direct_absorption_at_589_nm_per_μm": 0, "efficiency_of_an_ideal_solar_cell_0.5_μm_thick_by_direct_absorption_percent": 1.4}, "structure": {"cell": {"a": 6.547, "c": 11.904}, "sites": [["Mn", "2a", 0, 0, 0.25], ["U", "2c", "1/3", "2/3", 0.25], ["Cl", "12i", 0.0106, 0.323, 0.1267]], "relaxed_in": "r²SCAN+U+rVV10 (U = 1.7 eV on Mn)", "starting_structure": "a calculated one, made by putting other elements into a structure from the Materials Project or the Crystallography Open Database and relaxing it with the learned potential PET-OMat"}, "ground_state": {"method": "r²SCAN+U+rVV10", "program": "dft", "energy_above_hull_meV_per_atom": 40, "magnetic_order": "ferromagnetic", "kind_of_order_is_decided_in_this_method": false}, "notes_on_the_results": {"notes": ["Spin–orbit coupling takes much of r²SCAN+U+rVV10's gap, so this spectrum, which lacks it, may be far from the real one.", "Every transition is moved up by 1.97 eV, which makes the least direct gap 3.07 eV, as in HSE06. The band gap in HSE06 is 3.04 eV, and without phonons nothing is absorbed between the two.", "The transition across r²SCAN+U+rVV10's least direct gap, at K, is forbidden or nearly so: its Kane energy 2|p|²/m is under 0.01 eV. The first transition at that point whose mean Kane energy is 1 eV or more lies 2.75 eV higher.", "Some polarisation reaches 1 per μm at 3.07 eV, but from 3.69 to 4.32 eV none does, and only at 4.37 eV do they all. By axis, it is first reached at 3.07 eV across c and 4.37 eV along c. In between, the strongest absorption falls back to 0.00 per μm, at 3.86 eV.", "Up to 10 eV, the mean ε₂, smoothed by 0.1 eV, has 6 peaks, of which the lowest in energy and the most prominent are 0.58 at 4.5 eV, 1.4 at 5.8 eV, 2.1 at 6.7 eV and 3.4 at 8.6 eV.", "Sunlight (AM1.5G) offers 1.6 mA/cm² above the band gap of 3.04 eV, of which a film 500 nm thick on a mirror, with no reflection at its front, absorbs 0.6. With only the radiative loss of a perfect absorber with that gap, a film's efficiency would be 1.4%. That is as uncertain as the absorption near the edge.", "The shift exceeds the gap that it corrects, so the strength of the absorption near the edge is uncertain. Where that absorption is strong, the index is uncertain too, even at long wavelengths. In a magnet one shift for all transitions is crude, and those within an ion's own shell, which colour many such crystals, are missing. Local fields would lower the index and the absorption most for light polarised perpendicular to its layers. In our tests on four layered semiconductors, that index less the one within the layers was 0.2 to 0.6 too high, so a large birefringence may be half the real one, and a small one many times too small or of the wrong sign. With uranium, spin–orbit coupling could lower the edge by anything from almost nothing to about 1.2 eV, and no value from this spectrum is corrected for that. If p, d or f levels of uranium form a band edge, spin–orbit coupling mixes them, which can brighten a weak or forbidden transition, though not one that parity forbids, and can shrink the spread between polarisations. r²SCAN+U+rVV10 misplaces the f levels of uranium, so the transitions from or to them are unreliable.", "A weaker band lies below the main absorption, and the onset at 1 per μm may be either's.", "The remaining notes are on the crystal's structure and ground state.", "The magnetic order is undecided, since the lowest states are too close to rank with confidence."]}, "run_times": {"this_property": ["HSE06 single point with band energies (16 atoms, 32 k-points, bands at 3 k-points, spin-polarised): 5.2 min on 16 vCPUs (Intel Xeon).", "HSE06 single point with band energies (16 atoms, 32 k-points, bands at 3 k-points, spin-polarised): 13 min on 32 vCPUs (Intel Xeon).", "PBEsol+U single point, 2 runs (16 atoms, 12 k-points, spin-polarised): 25 to 28 s each on 4 vCPUs (Intel Xeon).", "PBEsol+U search for the lowest filling of the orbitals (16 atoms, 12 k-points, spin-polarised, light settings): 17 min on 4 vCPUs (Intel Xeon).", "r²SCAN+U+rVV10 single point with independent-particle optics, 2 runs (16 atoms, 144 k-points, spin-polarised): 84 s (1 k-point for the optics, 59 empty bands) and 18 min (113 empty bands, k·p interpolation between the k-points) on 16 vCPUs (Intel Xeon).", "Together these used 14 vCPU-hours."]}}